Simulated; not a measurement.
{"formula": "Y2Ni4Ge3Si", "space_group": "P-4m2", "property": "orbital make-up of the electronic states", "method": {"name": "r²SCAN, with Löwdin's projections of the states", "program": "our DFT code", "known_error": "In our tests on 61 crystals, our DFT code and VASP agreed within 0.05 eV on a centre and 1 point on a share nine times in ten, but another choice of orbitals often changes a share by 10 to 60% of itself, and typically moves a centre by 0.1 eV, or by 0.3 for an early metal's d and 0.7 for a metal's p."}, "notes": ["Our DFT code projects the states on free atoms' orbitals, made orthogonal by Löwdin's method, and our own script averages over energy, so counts and shares are approximate.", "A shell's centre is the mean energy of the middle 80% of its filled states, over all its element's atoms, and its marks are the means around their 10% and 90% points. Its count includes its share of the bonds, so a formally empty shell has one too.", "Energies are from the Fermi level, and states are counted down to −12 eV, or −17 for Y 4d, Ge 4s, Ge 4p and Si 3p. A shell may have gaps between its marks, so its centre is a mean and needn't be a level. Weight in a distant band can pull a mark far out, and the centre too.", "Densities of states are of both spins, and are converged to about 5%, except beside narrow peaks and in dips. Those at the Fermi level are averaged over about 0.1 eV, so beside a steep edge they take in its tail.", "The rest of the states lies in shells that aren't named, such as most elements' outer s, or in no orbital, as between the atoms. Most metals' empty p shells aren't projected on, so their neighbours' counts and shares take in part of that weight.", "The d shell of Y is wide enough to take in part of the neighbours' states, so its weight in the filled states and at the Fermi level can be too high."], "structure": {"cell": {"a": 4.009, "c": 9.614}, "sites": [["Y", "2g", 0, 0.5, 0.2516], ["Ni", "1a", 0, 0, 0], ["Ni", "1b", 0.5, 0.5, 0], ["Ni", "2g", 0, 0.5, 0.6225], ["Ge", "1c", 0.5, 0.5, 0.5], ["Ge", "2g", 0, 0.5, 0.8677], ["Si", "1d", 0, 0, 0.5]], "relaxed_in": "r²SCAN", "starting_structure": "a calculated one from the Alexandria database"}, "values": {"filled_shells": {"Y 4d": {"electrons_per_atom": 2.2, "centre_eV": -2.86, "lower_mark_eV": -8.3, "upper_mark_eV": -0.4}, "Ni 3d": {"electrons_per_atom": 8.9, "centre_eV": -2.24, "lower_mark_eV": -3.8, "upper_mark_eV": -1.0}, "Ge 4s": {"electrons_per_atom": 1.4, "centre_eV": -9.32, "lower_mark_eV": -11.1, "upper_mark_eV": -5.0}, "Ge 4p": {"electrons_per_atom": 3.1, "centre_eV": -3.55, "lower_mark_eV": -6.2, "upper_mark_eV": -0.9}, "Si 3p": {"electrons_per_atom": 2.9, "centre_eV": -3.9, "lower_mark_eV": -8.1, "upper_mark_eV": -0.9}}, "states_at_the_fermi_level_per_eV_per_atom": 0.52, "mean_states_per_eV_per_atom_in_ranges_from_the_fermi_level": {"−1.5 to 0 eV": 0.73, "−0.3 to 0 eV": 0.61, "0 to 0.3 eV": 0.44, "0 to 1.5 eV": 0.36}, "shares_at_the_fermi_level_percent": {"Ni 3d": 45, "Y 4d": 23, "Ge 4p": 20, "Si 3p": 4, "Ge 4s": 1, "the rest": 6}, "states_at_the_fermi_level_per_eV_per_atom_of_its_element": {"Y 4d": 0.61, "Ni 3d": 0.58, "Ge 4s": 0.023, "Ge 4p": 0.35, "Si 3p": 0.21}}, "ground_state": {"method": "r²SCAN", "program": "our DFT code", "energy_above_hull_meV_per_atom": 7, "magnetic_order": "none"}, "notes_on_the_results": {"notes": ["Within 1.5 eV of the Fermi level the density of states, per eV and atom and averaged over about 0.1 eV, is highest (1.46) at the lower end of that range. Within 1.5 eV of the Fermi level it is lowest (0.21) at the upper end of that range."]}, "run_times": {"this_property": ["Our DFT code, r²SCAN single point with density of states (10 atoms, 324 k-points, 1,792-point k-mesh for the density of states): 29 s on 16 vCPUs (AMD EPYC)."]}}